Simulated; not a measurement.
{"formula": "Ni2PdSn4", "space_group": "R-3m", "property": "Bader charges", "method": {"name": "r²SCAN, with Bader's analysis of the density", "program": "our DFT code", "known_error": "In our tests on over 100 crystals, our DFT code's and VASP's mean charges of an element differed by 0.01 e in the median, and by about 0.3 e at most, in perchlorates, where our DFT code's match a calculation with all the electrons."}, "notes": ["Sites are numbered by element in the order of the structure's list, and are given only where an element's atoms differ by 0.05 e or more.", "A Bader charge is not an oxidation state: in a salt it's usually smaller, and in an alloy it also counts how the atoms share the space.", "Our own script averages the atoms' charges, and gives any maximum of the density on a bond between two like atoms of a non-metal or metalloid to those atoms.", "Electrons between the atoms, as in an electride, count as an atom's unless the density has a maximum there.", "The values leave out spin–orbit coupling."], "structure": {"cell": {"a": 4.15, "c": 26.849}, "sites": [["Ni", "6c", 0, 0, 0.0987], ["Pd", "3a", 0, 0, 0], ["Sn", "6c", 0, 0, 0.2003], ["Sn", "6c", 0, 0, 0.3846]], "relaxed_in": "r²SCAN", "starting_structure": "a calculated one from the Alexandria database"}, "values": {"mean_charges_e": {"Ni": -0.48, "Pd": -0.66, "Sn": 0.4}, "charges_of_unlike_sites_e": {"Sn1": 0.3, "Sn2": 0.51}, "mean_basin_volumes_Å3": {"Ni": 14.6, "Pd": 20.0, "Sn": 21.1}}, "ground_state": {"method": "r²SCAN", "program": "our DFT code", "energy_above_hull_meV_per_atom": 2, "magnetic_order": "none"}, "run_times": {"this_property": ["Our DFT code, r²SCAN single point with Bader charges (7 atoms, 722 k-points): 20 s on 4 vCPUs (AMD EPYC)."]}}